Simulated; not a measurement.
{"formula": "YBiSe3", "space_group": "R3m", "property": "Pockels effect", "method": {"name": "r²SCAN perturbation theory for χ⁽²⁾, the Raman tensors and the Born charges, and r²SCAN+rVV10 finite displacements for the vibrations at Γ, in a clamped cell at 0 K and at low optical frequency", "program": "The DFT code, with our own scripts for combining those by Veithen, Gonze and Ghosez's formula", "known_error": "In our tests on three crystals whose gaps in r²SCAN are under 1.5 eV, CdSe's r was 0.9 times the measured one, GaAs's 1.4 times, and CuCl's had the wrong sign."}, "notes": ["r is in Voigt's notation, with x along a and z along c. Symmetry gives the entries that aren't listed, and all change sign in the inverted crystal.", "Each largest value is over all polarisations of the light and directions of the field. The field's sense, which isn't given, is the one that makes r positive, and its parts' signs follow that.", "A field E changes the refractive index n by −n³rE/2.", "If spin–orbit coupling, which this response leaves out, makes the real gap narrower than r²SCAN's is without it, the electrons' response is probably larger.", "Where a cation has a lone pair, as Pb, Bi and Sn can, r²SCAN can greatly overstate the polar distortion, as it did in PbTiO₃ and Sn₂P₂S₆.", "The tests that give the known error had no compound of Bi.", "The remaining notes are on the crystal's structure and ground state.", "Without spin–orbit coupling, the gap in r²SCAN+rVV10 of a compound of Pb, Bi or Po can be far wider than the real one, as it is in PbTe and Bi₂Te₃.", "With spin–orbit coupling a gap in r²SCAN+rVV10 is usually too narrow, so it needn't be nearer the real one than the gap without."], "structure": {"cell": {"a": 4.126, "c": 29.045}, "sites": [["Y", "3a", 0, 0, 0], ["Bi", "3a", 0, 0, 0.201], ["Se", "3a", 0, 0, 0.3815], ["Se", "3a", 0, 0, 0.6048], ["Se", "3a", 0, 0, 0.8151]], "relaxed_in": "r²SCAN+rVV10", "starting_structure": "a calculated one, made by putting other elements into a structure from the Materials Project or the Crystallography Open Database and relaxing it with the learned potential PET-OMat"}, "values": {"largest_r_pm_per_V": 15.8, "largest_n3r_pm_per_V": 427, "largest_n3r_over_the_permittivity_along_the_field_pm_per_V": 30.6, "of_the_largest_r": {"light_polarised": "along c", "field": "along c", "electrons_part_pm_per_V": 6.38, "ions_part_pm_per_V": 9.46, "clamped_permittivity_along_the_field": 10.3, "vibrations_that_give_most": [{"frequency_cm-1": 82, "part_pm_per_V": 6.27, "kinetic_energy": "52% on Se, 30% on Bi and 18% on Y"}, {"frequency_cm-1": 211, "part_pm_per_V": 2.99, "kinetic_energy": "62% on Y and 36% on Se"}]}, "of_the_largest_n3r": {"light_polarised": "at θ = 67° from z and φ = −30° from x", "field": "at θ = 81° from z and φ = 150° from x", "refractive_index": 3.163, "r_pm_per_V": 13.5, "electrons_part_pm_per_V": 4.4, "ions_part_pm_per_V": 9.1, "vibrations_that_give_most": [{"frequency_cm-1": 105, "part_pm_per_V": 5.22, "kinetic_energy": "80% on Se and 12% on Y"}, {"frequency_cm-1": 140, "part_pm_per_V": 1.6, "kinetic_energy": "90% on Se and 10% on Bi"}]}, "r_pm_per_V": {"r33": 15.8, "r22": -9.03, "r51": -7.93, "r13": -0.46}, "electrons_parts_pm_per_V": {"r33": 6.38, "r22": -3.12, "r51": -2.63, "r13": -1.8}, "ions_parts_pm_per_V": {"r33": 9.46, "r22": -5.91, "r51": -5.3, "r13": 1.34}, "refractive_indices_for_light_polarised": {"across c": 3.271, "along c": 2.707}}, "ground_state": {"method": "r²SCAN+rVV10", "program": "dft", "energy_above_hull_meV_per_atom": 36, "magnetic_order": "none"}, "notes_on_the_results": {"notes": ["The electrons' response keeps r²SCAN's own gap, which is about 1.4 eV on its k-mesh, though a mesh can miss the band edges. The cell is clamped, as above its acoustic resonances, so the part that a piezoelectric strain adds is left out.", "The ratio of n³r to the clamped permittivity along the field is largest for about the same light and field as r."]}, "run_times": {"this_property": ["r²SCAN DFPT Raman tensors and χ⁽²⁾ with their ground state (5 atoms, 6×6×6 k-mesh, 9×9×9 k-mesh for the density and further k-points of its own for the field's response): 7.6 min on 16 vCPUs (Intel Xeon).", "r²SCAN+rVV10 finite-difference Γ-point phonons with their ground state (5 atoms, 200 k-points): 1.7 min on 4 vCPUs (Intel Xeon Platinum 8259CL).", "r²SCAN DFPT permittivity and Born charges with their ground state (5 atoms, 200 k-points, further k-points of its own for the field's response): 26 s on 4 vCPUs (AMD EPYC).", "Together these used 2.2 vCPU-hours."]}}